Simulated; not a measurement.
{"formula": "YZrGa", "space_group": "I4/mmm", "property": "magnetic ground state among collinear orders", "method": {"name": "r²SCAN", "program": "dft", "known_error": "On metals with no moment on V to Ni or in an f shell in our tests, it told rightly whether a magnet has a net moment or is an antiferromagnet in 4 of 7, gave moments to 7 of 18 that have no magnetic order, and made weak magnets' moments several times too large. Its competing phases and elements may have used any of our builds. Put on one zero, their energies agreed within 0.13 meV per atom in nine of ten, but about one magnetic run in fifty ended in another state."}, "notes": ["The moments are spins alone, and a site's is that within a sphere whose radius is about 0.4 of its atom's shortest bond.", "The polarisation is averaged over about 0.1 eV, and is negative since it favours the spin of the negative moments."], "caution": "Some of these results are doubtful; see the notes after them.", "structure": {"cell": {"a": 4.231, "c": 15.926}, "sites": [["Y", "4e", 0, 0, 0.1773], ["Zr", "4c", 0, 0.5, 0], ["Ga", "4e", 0, 0, 0.3721]], "relaxed_in": "r²SCAN", "starting_structure": "a calculated one from the Alexandria database"}, "values": {"magnetic_order": "ferrimagnetic", "kind_of_order_is_decided_in_this_method": false, "net_moment_μB_per_formula_unit": 0.0, "site_moments_μB": {"Y": 0.08, "Zr": -0.14}, "spin_polarisation_at_fermi_level_percent": -7, "list_of_orders": [{"order": "parallel spins", "energy_meV_per_magnetic_atom": 0}, {"order": "no moments", "energy_meV_per_magnetic_atom": 2.0}]}, "ground_state": {"method": "r²SCAN", "program": "dft", "energy_above_hull_meV_per_atom": 17}, "notes_on_the_results": {"notes": ["By their coarse meshes of k-points, the list's energies can be several meV off.", "The magnetic order is undecided, since the lowest states are too close to rank with confidence. The values are for one of them. Spins are parallel out to 2.99 Å, and opposed in all of the Y–Zr pairs at 3.53 Å and in none of the Y–Y pairs at 3.78 Å. DFT often gives a metal weak moments that the real one lacks, so this one's may not be real.", "This is the lowest state found from nine collinear starts. The list's distances and energies, per Y or Zr atom, are from rougher runs with fewer k-points, on the structure relaxed from parallel spins. With the two compared states relaxed and with the full k-points, the best other state whose large spins aren't parallel lies 1.8 meV per Y or Zr atom higher."]}}